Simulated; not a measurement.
{"material": "amorphous SiO₂/largely crystalline HfO₂ with an oxide layer of 75% Sn and 25% Mg", "family": "dipole layers between amorphous silica and largely crystalline hafnia", "design": {"dopant": "Sn", "codopant": "Mg", "share": 25}, "added_cations_1e14_per_cm2": {"Mg": 1.81, "Sn": 5.44}, "method": "Learned potentials made this structure. NEP89 quenched the two films, and PET-MAD relaxed them, and then, with every mass set to 25 u, melted the middle of the stack at 5000 K, held it at 3200 K for 4.5 ps, cooled it to 1400 K in 9 ps and then to 100 K, and relaxed it. r²SCAN at 500 eV (PAW, Γ point, dipole correction) then relaxed it for up to 12 steps, towards 0.12 eV/Å. Atoms tagged 0 stayed where the potentials put them, and those tagged 2 moved as one body. The undoped stacks' and crystalline oxides' values were calculated beforehand in the DFT code, with the same PAW files. A threshold shift is the vacuum step of a blank, which is the same stack with a layer of HfO₂, less this stack's.", "check_against_measurements": "This method missed its check: for six elements, differences between mean shifts were 0.32 V off, where 0.25 was allowed and predicting no change gives 0.44. That supports a large change's direction, and not its size. The other quantities are unchecked. No measured shift was compared for Sn.", "limits": "There is no silicon channel, gate metal or fixed charge, and the layer was put at the interface by hand. The potentials have no explicit long-range electrostatics. PET-MAD's energies favour large dipoles more than r²SCAN's do, so it probably exaggerates differences between layers. The slab's free faces can set its gap. The melt's height is fixed by an assumed volume for each oxide, which the added thickness mostly repeats.", "note": "This is one small glass. Its step scatters from glass to glass by 0.6 to 1.2 V, depending on the layer, so only the mean of many is a prediction. A state's shares are as the DFT code divides it among the atoms, and another division would give other shares.", "zero_of_the_shifts": "The blank only adds HfO₂ to HfO₂, which should shift nothing, yet its vacuum step lies 0.26 ± 0.05 V from that of the stack with no layer, for an unknown cause. So the zero of these shifts is unsure by about that much, and those from the blank were mostly more negative than the measured ones. This layer's mean shift is negative from the blank and positive from the stack with no layer, so the calculation doesn't show which way it moves a threshold.", "threshold_shift_of_all_cells_V": {"mean": -0.098, "standard_error": 0.077, "cells": 116, "mean_from_the_stack_with_no_layer": 0.179}, "r2SCAN": {"vacuum_step_hafnia_less_silica_eV": -0.976, "slab_gap_eV": 3.026, "highest_filled_state_shares": {"O": 0.96, "Si": 0.0, "Hf": 0.02, "Sn": 0.02, "Mg": 0.01}, "lowest_empty_state_shares": {"O": 0.6, "Si": 0.01, "Hf": 0.05, "Sn": 0.33, "Mg": 0.01}, "threshold_shift_V": -0.253, "largest_force_left_eV_per_angstrom": 0.112, "dopants": {"Mg": {"effective_coordination_number": 4.41, "oxygen_bond_angstrom": 2.012, "share_of_its_oxygens_on_Si": 0.3, "share_of_its_oxygens_on_Hf": 0.7}, "Sn": {"effective_coordination_number": 4.6, "oxygen_bond_angstrom": 1.998, "share_of_its_oxygens_on_Si": 0.2, "share_of_its_oxygens_on_Hf": 0.72}}, "Si_O_Si_bridges": 44, "oxygens_on_one_Si": 9, "O_O_bonds": 0}, "structure_from_the_learned_potentials": {"cell_angstrom": [10.5, 10.5, 29.0], "elements": "O Si O O Si Si O O O O O Si O Si O Si O O Si O O O O Si Si O Si O Si O Si O O O Si Si O O Si O O O Si O Si O Si Si Si O O O Si Si O O O Si O O O O O O O Si O O O O O O O O O Hf Hf O O O O O O O O Hf O O O O O O O Hf O O O O O O Hf Hf O O O O Hf O Hf Hf O O O Hf Hf O O O O Hf O O O Hf O Hf O O O Hf Hf Hf O Hf O Hf O Hf Hf Hf Hf O O Hf O O O Sn O O O Sn Sn Sn O O Mg Sn O O O O O Mg Sn O", "tags": "1000001100100110001011011011110010101011100100010011000011100010000010102122111222221221122212122111122111111221111212211121222222222211112211111111111111111111111111", "positions_angstrom": [[8.388, 9.476, 9.572], [5.124, 1.172, 6.176], [5.323, 3.706, 8.514], [8.865, 1.651, 5.879], [7.66, 2.62, 6.398], [10.136, 1.412, 6.849], [3.287, 10.44, 15.169], [3.618, 0.591, 10.284], [8.237, 4.099, 6.145], [4.528, 6.225, 8.52], [0.128, 8.733, 12.189], [8.641, 9.618, 8.006], [7.549, 8.554, 5.154], [3.432, 1.112, 11.806], [3.074, 2.67, 11.854], [0.167, 6.698, 8.54], [8.772, 8.165, 7.304], [3.753, 8.69, 8.981], [2.881, 9.978, 9.37], [9.89, 0.076, 7.727], [9.814, 4.232, 10.14], [4.878, 0.968, 12.487], [0.75, 8.021, 7.744], [9.736, 7.565, 11.491], [1.694, 9.216, 12.056], [2.434, 0.303, 8.04], [7.255, 8.742, 10.475], [8.168, 7.929, 11.528], [2.314, 3.635, 10.824], [3.337, 4.471, 9.938], [5.025, 7.752, 8.564], [9.002, 6.321, 5.335], [6.164, 1.816, 10.246], [10.246, 2.674, 7.878], [7.0, 1.482, 18.815], [6.013, 2.256, 8.711], [10.411, 0.992, 13.768], [3.163, 4.462, 7.116], [10.329, 2.781, 9.518], [1.347, 4.578, 11.721], [6.341, 9.829, 11.192], [3.552, 1.296, 5.796], [1.809, 5.321, 6.814], [2.096, 2.966, 14.732], [9.44, 5.14, 6.364], [1.423, 5.681, 8.367], [2.34, 0.419, 6.43], [10.243, 4.697, 11.649], [8.935, 7.883, 5.695], [7.305, 10.165, 7.281], [1.835, 9.293, 10.43], [4.845, 2.326, 15.449], [4.047, 4.688, 8.508], [1.264, 8.144, 6.195], [5.156, 1.198, 7.814], [0.493, 4.634, 6.094], [6.262, 7.818, 9.612], [6.23, 0.888, 11.59], [9.604, 1.649, 10.43], [9.471, 5.82, 7.841], [0.996, 1.225, 6.024], [10.416, 8.448, 5.291], [9.428, 3.71, 12.683], [2.024, 6.709, 5.948], [6.22, 2.295, 5.686], [6.49, 9.203, 6.233], [7.465, 2.416, 8.002], [5.609, 8.139, 7.088], [10.279, 7.189, 10.008], [2.268, 9.375, 5.907], [1.422, 2.713, 9.837], [5.518, 10.246, 5.498], [4.41, 5.022, 23.796], [5.501, 4.986, 20.135], [6.894, 10.27, 22.028], [8.369, 3.271, 23.415], [9.294, 6.873, 19.722], [7.935, 2.823, 14.907], [0.756, 1.471, 16.448], [1.644, 3.267, 22.029], [4.412, 8.519, 23.792], [6.891, 3.272, 22.033], [9.617, 3.279, 21.828], [4.412, 1.52, 23.793], [0.22, 8.492, 20.186], [5.779, 5.022, 22.323], [4.37, 10.273, 21.836], [2.7, 10.313, 18.022], [8.223, 5.078, 19.731], [1.644, 6.767, 22.032], [1.97, 1.515, 23.843], [9.664, 1.523, 23.781], [8.238, 1.553, 20.026], [0.531, 5.018, 22.314], [3.194, 2.309, 17.588], [7.224, 8.522, 23.844], [1.969, 5.015, 23.844], [0.204, 3.359, 18.208], [0.166, 10.166, 18.285], [5.675, 1.55, 19.928], [1.38, 1.365, 18.417], [0.534, 8.517, 22.312], [4.366, 6.773, 21.837], [5.405, 6.863, 18.227], [7.865, 7.013, 18.111], [8.174, 8.545, 20.084], [8.359, 4.552, 14.37], [4.978, 4.06, 17.776], [1.49, 8.494, 18.27], [0.534, 1.517, 22.312], [7.225, 1.52, 23.843], [2.888, 8.547, 19.914], [9.931, 4.875, 15.482], [3.994, 10.171, 19.744], [4.192, 3.223, 19.535], [1.97, 8.519, 23.843], [0.133, 6.838, 18.213], [6.893, 6.77, 22.033], [1.647, 10.268, 22.026], [1.368, 5.252, 18.547], [7.593, 3.071, 18.323], [5.05, 9.703, 17.996], [9.663, 5.023, 23.789], [9.292, 3.322, 19.726], [9.664, 8.519, 23.784], [8.37, 6.769, 23.416], [4.364, 3.276, 21.838], [9.617, 6.772, 21.827], [7.222, 5.02, 23.846], [3.115, 3.266, 23.422], [8.37, 10.269, 23.413], [5.782, 1.52, 22.321], [9.62, 10.271, 21.827], [3.117, 10.267, 23.419], [5.426, 8.529, 20.241], [6.682, 5.213, 18.342], [2.932, 4.77, 19.776], [4.07, 6.725, 19.719], [3.116, 6.767, 23.422], [5.782, 8.521, 22.321], [4.294, 0.758, 16.728], [3.976, 5.417, 14.979], [0.182, 5.04, 20.22], [9.34, 10.229, 19.787], [0.235, 1.537, 20.143], [2.671, 6.769, 18.289], [2.212, 0.251, 12.522], [9.322, 1.664, 12.418], [6.091, 1.41, 17.414], [9.823, 6.132, 12.263], [1.724, 8.28, 16.26], [3.121, 8.454, 14.949], [6.665, 8.572, 18.615], [5.722, 6.235, 15.04], [3.015, 1.529, 19.922], [6.993, 5.849, 13.64], [6.589, 2.892, 16.272], [0.519, 3.358, 15.958], [7.664, 10.4, 18.489], [2.57, 8.257, 13.024], [6.904, 5.045, 16.202], [5.055, 8.083, 15.147], [7.44, 1.329, 12.516], [1.651, 1.021, 14.591], [3.577, 3.746, 15.958], [1.938, 4.6, 16.759]]}, "structure_after_r2SCAN": {"cell_angstrom": [10.5, 10.5, 29.0], "elements": "O Si O O Si Si O O O O O Si O Si O Si O O Si O O O O Si Si O Si O Si O Si O O O Si Si O O Si O O O Si O Si O Si Si Si O O O Si Si O O O Si O O O O O O O Si O O O O O O O O O Hf Hf O O O O O O O O Hf O O O O O O O Hf O O O O O O Hf Hf O O O O Hf O Hf Hf O O O Hf Hf O O O O Hf O O O Hf O Hf O O O Hf Hf Hf O Hf O Hf O Hf Hf Hf Hf O O Hf O O O Sn O O O Sn Sn Sn O O Mg Sn O O O O O Mg Sn O", "tags": "1000001100100110001011011011110010101011100100010011000011100010000010102122111222221221122212122111122111111221111212211121222222222211112211111111111111111111111111", "positions_angstrom": [[8.374, 9.484, 9.571], [5.124, 1.172, 6.176], [5.323, 3.706, 8.514], [8.865, 1.651, 5.879], [7.66, 2.62, 6.398], [10.136, 1.412, 6.849], [3.216, 10.389, 15.016], [3.599, 0.587, 10.268], [8.237, 4.099, 6.145], [4.528, 6.225, 8.52], [0.07, 8.771, 12.138], [8.641, 9.618, 8.006], [7.549, 8.554, 5.154], [3.395, 1.109, 11.785], [3.064, 2.671, 11.843], [0.167, 6.698, 8.54], [8.772, 8.165, 7.304], [3.753, 8.69, 8.981], [2.872, 9.974, 9.355], [9.89, 0.076, 7.727], [9.823, 4.279, 10.105], [4.829, 0.933, 12.473], [0.75, 8.021, 7.744], [9.697, 7.581, 11.474], [1.633, 9.229, 11.973], [2.434, 0.303, 8.04], [7.232, 8.74, 10.456], [8.129, 7.93, 11.519], [2.301, 3.636, 10.818], [3.328, 4.455, 9.925], [5.025, 7.752, 8.564], [9.002, 6.321, 5.335], [6.137, 1.819, 10.247], [10.246, 2.674, 7.878], [6.927, 1.433, 18.597], [6.013, 2.256, 8.711], [10.355, 0.951, 13.671], [3.163, 4.462, 7.116], [10.299, 2.797, 9.52], [1.356, 4.625, 11.69], [6.258, 9.804, 11.125], [3.552, 1.296, 5.796], [1.809, 5.321, 6.814], [2.042, 2.935, 14.567], [9.44, 5.14, 6.364], [1.423, 5.681, 8.367], [2.34, 0.419, 6.43], [10.253, 4.736, 11.612], [8.935, 7.883, 5.695], [7.305, 10.165, 7.281], [1.77, 9.308, 10.354], [4.778, 2.268, 15.252], [4.047, 4.688, 8.508], [1.264, 8.144, 6.195], [5.156, 1.198, 7.814], [0.493, 4.634, 6.094], [6.273, 7.789, 9.59], [6.168, 0.85, 11.564], [9.528, 1.708, 10.435], [9.471, 5.82, 7.841], [0.996, 1.225, 6.024], [10.416, 8.448, 5.291], [9.433, 3.751, 12.635], [2.024, 6.709, 5.948], [6.22, 2.295, 5.686], [6.49, 9.203, 6.233], [7.465, 2.416, 8.002], [5.609, 8.139, 7.088], [10.251, 7.191, 9.998], [2.268, 9.375, 5.907], [1.388, 2.705, 9.859], [5.518, 10.246, 5.498], [4.301, 4.968, 23.594], [5.41, 4.934, 19.925], [6.785, 10.216, 21.826], [8.26, 3.217, 23.213], [9.2, 6.813, 19.522], [7.948, 2.846, 14.669], [0.705, 1.439, 16.282], [1.536, 3.214, 21.828], [4.303, 8.466, 23.591], [6.782, 3.218, 21.831], [9.508, 3.225, 21.626], [4.304, 1.467, 23.591], [0.115, 8.441, 19.982], [5.67, 4.968, 22.121], [4.261, 10.219, 21.634], [2.626, 10.267, 17.834], [8.13, 5.018, 19.529], [1.536, 6.714, 21.83], [1.861, 1.462, 23.641], [9.555, 1.469, 23.58], [8.142, 1.505, 19.827], [0.422, 4.964, 22.113], [3.138, 2.262, 17.425], [7.115, 8.468, 23.642], [1.86, 4.961, 23.643], [0.134, 3.321, 18.006], [0.085, 10.129, 18.101], [5.586, 1.51, 19.688], [1.301, 1.313, 18.242], [0.425, 8.463, 22.11], [4.257, 6.719, 21.635], [5.319, 6.805, 18.025], [7.772, 6.954, 17.909], [8.072, 8.488, 19.878], [8.342, 4.64, 14.296], [4.898, 4.016, 17.567], [1.391, 8.45, 18.106], [0.426, 1.463, 22.11], [7.116, 1.466, 23.641], [2.79, 8.497, 19.73], [9.904, 4.886, 15.431], [3.897, 10.109, 19.556], [4.096, 3.157, 19.337], [1.861, 8.465, 23.641], [0.046, 6.791, 18.019], [6.784, 6.716, 21.831], [1.538, 10.214, 21.825], [1.285, 5.213, 18.356], [7.529, 3.017, 18.104], [4.968, 9.646, 17.798], [9.554, 4.969, 23.587], [9.208, 3.266, 19.526], [9.556, 8.465, 23.582], [8.261, 6.715, 23.214], [4.256, 3.222, 21.636], [9.508, 6.718, 21.626], [7.114, 4.966, 23.644], [3.006, 3.213, 23.22], [8.262, 10.215, 23.211], [5.673, 1.466, 22.119], [9.511, 10.217, 21.626], [3.008, 10.213, 23.217], [5.333, 8.476, 20.034], [6.602, 5.147, 18.145], [2.847, 4.712, 19.566], [3.982, 6.658, 19.521], [3.008, 6.713, 23.22], [5.674, 8.467, 22.119], [4.232, 0.709, 16.556], [3.96, 5.348, 14.751], [0.084, 4.988, 20.013], [9.243, 10.178, 19.591], [0.134, 1.503, 19.943], [2.586, 6.731, 18.101], [2.152, 0.253, 12.454], [9.217, 1.721, 12.427], [6.058, 1.345, 17.174], [9.819, 6.157, 12.255], [1.608, 8.233, 16.081], [3.036, 8.411, 14.818], [6.573, 8.514, 18.411], [5.666, 6.23, 14.864], [2.919, 1.473, 19.752], [7.019, 5.967, 13.517], [6.562, 2.8, 16.011], [0.494, 3.335, 15.806], [7.577, 10.341, 18.302], [2.518, 8.239, 12.894], [6.848, 4.991, 16.002], [4.961, 8.049, 15.018], [7.379, 1.231, 12.505], [1.586, 0.985, 14.469], [3.548, 3.71, 15.782], [1.92, 4.566, 16.589]]}, "run_times": ["melt and quench of 2 cells with the learned potential PET-MAD, 64 runs (166 atoms): 2,126 to 6,181 s each on 4 vCPUs (AMD EPYC, Intel Xeon).", "r²SCAN relaxation, 127 runs (166 atoms): 137 to 1,280 s each on 16 vCPUs (AMD EPYC, Intel Xeon).", "HSE06 single point, 4 runs (166 atoms): 487 to 764 s each on 16 vCPUs (AMD EPYC, Intel Xeon)."]}